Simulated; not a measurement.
{"formula": "GaNbO4", "space_group": "C2/m", "property": "Seebeck coefficient against doping and temperature", "of": {"carriers": "electrons"}, "method": {"name": "Boltzmann equation at a constant relaxation time, on HSE06's bands with spin–orbit coupling, as our own script fitted them to its levels and r²SCAN's", "program": "The DFT code and BoltzTraP2 26.3.1", "known_error": "In our only tests with gaps over 1 eV in r²SCAN, on three oxides and TiCoSb, whose gaps reach 2.2 eV, it fell short of all 14 measured coefficients, typically by a third."}, "notes": ["BoltzTraP2 interpolated the bands from 568 k-points that symmetry leaves distinct, and misses further points near the edges by about 2 meV.", "Each mass is that of one parabolic band with as many electrons and the same conductivity or Seebeck coefficient.", "While one sign of carrier conducts, the coefficient depends on how the relaxation time changes with energy, and not on its length. The second set of values has scattering in proportion to the density of states, which in doped crystals missed measurements by more, nearly always falling short, and sometimes had the wrong sign.", "Doping only moves the Fermi level in the static crystal's bands, which is crude at 10²¹ per cm³. Phonon drag and polarons are left out, and whether the crystal can be so doped or so heated isn't calculated.", "The remaining notes are on the crystal's structure and ground state.", "In a wide-gap oxide of Ti, V, Nb, Ta, Mo or W, the gap in r²SCAN is typically 0 to 15% below the measured edge of absorption, by our tests."], "caution": "Some of these results are doubtful; see the notes after them.", "values": {"net_doping_per_cm3": [1e+18, 1e+19, 1e+20, 1e+21], "seebeck_coefficient_microvolt_per_K": {"300 K": [-658, -460, -262, -80], "600 K": [-729, -531, -334, -147], "900 K": [-775, -576, -379, -187]}, "seebeck_coefficient_with_scattering_by_density_of_states_microvolt_per_K": {"300 K": [-643, -445, -248, -64], "600 K": [-701, -503, -304, -110], "900 K": [-735, -537, -339, -142]}, "seebeck_coefficient_by_axis_microvolt_per_K": {"best conducting": {"300 K": [-662, -464, -266, -87], "600 K": [-737, -538, -341, -155], "900 K": [-782, -583, -385, -193]}, "second": {"300 K": [-644, -445, -246, -43], "600 K": [-686, -488, -288, -85], "900 K": [-720, -521, -323, -126]}, "third": {"300 K": [-666, -469, -278, -144], "600 K": [-824, -626, -431, -246], "900 K": [-870, -671, -473, -271]}}, "conductivity_over_relaxation_time_1e18_per_ohm_m_s": {"300 K": [0.016, 0.16, 1.6, 15], "600 K": [0.015, 0.15, 1.5, 14], "900 K": [0.014, 0.14, 1.4, 13]}, "conductivity_over_relaxation_time_by_axis_1e18_per_ohm_m_s": {"best conducting": {"300 K": [0.04, 0.4, 4.0, 38], "600 K": [0.038, 0.38, 3.8, 37], "900 K": [0.036, 0.36, 3.6, 35]}, "second": {"300 K": [0.0095, 0.094, 0.93, 6.9], "600 K": [0.007, 0.07, 0.68, 5.0], "900 K": [0.005, 0.05, 0.49, 3.8]}, "third": {"300 K": [0.00014, 0.0014, 0.014, 0.17], "600 K": [0.00021, 0.0021, 0.021, 0.28], "900 K": [0.00029, 0.003, 0.03, 0.35]}}, "fermi_level_above_the_conduction_band_bottom_eV": {"300 K": [-0.14, -0.08, -0.02, 0.09], "600 K": [-0.33, -0.21, -0.09, 0.07], "900 K": [-0.54, -0.36, -0.18, 0.03]}, "conductivity_mass_in_electron_masses": {"300 K": [1.7, 1.7, 1.7, 1.9], "600 K": [1.9, 1.9, 1.9, 2.0], "900 K": [2.1, 2.1, 2.1, 2.2]}, "seebeck_mass_in_electron_masses": {"300 K": [3.6, 3.6, 3.5, 2.8], "600 K": [3.1, 3.1, 3.1, 3.0], "900 K": [2.9, 2.9, 2.9, 2.9]}, "highest_power_factor_over_relaxation_time_1e10_W_per_m_K2_s": {"300 K": 14, "600 K": 31, "900 K": 45}, "doping_at_that_power_factor_per_cm3": {"300 K": 3e+20, "600 K": 1e+21, "900 K": 1e+21}, "seebeck_coefficient_at_that_power_factor_microvolt_per_K": {"300 K": -169, "600 K": -150, "900 K": -187}, "gap_of_these_bands_eV": 5.12}, "structure": {"cell": {"a": 12.491, "b": 3.795, "c": 6.622, "beta": 107.9}, "sites": [["Ga", "4i", 0.1976, 0, 0.316], ["Nb", "4i", 0.1035, 0, 0.7323], ["O", "4i", 0.0543, 0, 0.3649], ["O", "4i", 0.1379, 0, 0.0162], ["O", "4i", 0.259, 0, 0.6454], ["O", "4i", 0.3622, 0, 0.2979]], "relaxed_in": "r²SCAN", "starting_structure": "a calculated one from the Materials Project"}, "ground_state": {"method": "r²SCAN", "program": "dft", "energy_above_hull_meV_per_atom": 0, "magnetic_order": "none"}, "notes_on_the_results": {"notes": ["The bands are r²SCAN's, corrected by a fit to HSE06's own levels at 43 k-points. Near the edges the fit misses a point that is left out of it by about 3 meV, on average.", "The bands have a gap of 5.12 eV, against a gap of 4.05 eV in r²SCAN with spin–orbit coupling.", "Within 0.3 eV of their bottom, the conduction bands have minima at the zone-boundary point k = (1, 0, 0) (one valley), at a point near k = (1, 0.33, −0.5) (2 valleys, 0.18 eV higher), at a point near k = (0, 0.31, 0) (2 valleys, 0.24 eV higher) and at a point near k = (0, 0.33, 0.5) (2 valleys, 0.25 eV higher). Here k is in the reciprocal axes of the conventional cell. Valleys with a barrier of under 15 meV between them count as one.", "The values without an axis are for grains of all orientations side by side. In so low a symmetry the axes are the conductivity's principal ones, which are found anew at each doping and temperature. It can conduct under 5% as well along the third as it does at best, so the coefficient there is of little use.", "The highest power factor is sought among the dopings of 10¹⁷ to 10²¹ per cm³ that give the coefficient the carriers' own sign, and leave the Fermi level within 0.5 eV of the gap. At 900 K it is still rising at one of those limits."]}, "run_times": {"this_property": ["r²SCAN+SOC single point with band energies, 7 runs (12 atoms, 72 k-points): from 7 s (bands at 13 k-points) to 39 s (bands at 124 k-points) on 16 vCPUs, summing to 2.7 min.", "Gaussian-process model of a hybrid's correction to the bands, 3 runs: 3 to 5 s each on 4 vCPUs (AMD EPYC), summing to 11 s.", "HSE06+SOC single point with band energies, 2 runs (12 atoms, 36 k-points, light settings): 64 s (bands at 18 k-points) and 66 s (bands at 12 k-points) on 16 vCPUs (Intel Xeon).", "BoltzTraP2, band interpolation and Boltzmann transport (12 atoms, 13 bands, 568 irreducible k-points): 11 s on 4 vCPUs (AMD EPYC).", "BoltzTraP2, band interpolation and search for valleys (12 atoms, 13 bands, 568 irreducible k-points): 7 s on 4 vCPUs (AMD EPYC).", "Together these used 80 vCPU-minutes."]}}